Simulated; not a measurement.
{"material": "amorphous Al₀.₉Zr₀.₁O₁.₃₃N₀.₁₅ on GaN", "family": "amorphous insulators on GaN and silicon carbide", "design": {"channel": "GaN", "host": "Al", "guest": "Zr", "share": 0.1, "nitrogen": 0.1}, "what": "one periodic stack of amorphous Al₀.₉Zr₀.₁O₁.₃₃N₀.₁₅ and GaN(0001), with two interfaces", "formula": "Al46Ga120Zr5H18N128O76", "method": "Quenched from the melt with the learned potential PET-MAD, and partly relaxed in r²SCAN with the channel's inner planes held. The barriers use this stack's line-up, HSE06 edges for the channel, and dielectric-dependent PBE0 edges for the vibrating glass. The channel is two mirrored halves, whose backs are capped with hydrogen and face each other across a gap.", "check_against_measurements": {"summary": "Barriers for holes were compared with 18 photoemission values from three groups, mostly of simple oxides on GaN. A change of insulator within one group's values was 0.63 eV off, against 1.03 eV for predicting no change, but among the metal oxides alone it was hardly better than predicting no change. Barriers for electrons failed the same check (1.6 eV off, no better than no change), and oxynitrides, the interface's own dipole and the other properties are unchecked.", "properties": {"barrier for holes": {"bar": "missed, with an error in a change of 0.63 eV, where 0.5 was allowed and predicting no change gives 1.03", "least_change_taken_as_resolved": "0.65 eV"}}, "failed": {"barrier for electrons": "an error in a change of 1.63 eV, against a bar of 0.50 and 1.60 for predicting no change"}}, "known_limit": "Against 12 measured cases on GaN and SiC, ten of this method's conduction edges were within about 0.8 eV, as often high as low. MgO's was about 3 eV too low, and that of an oxide of Al and Ti 1.5 eV too high. So a change in the barrier for electrons between insulators was no better than predicting none.", "caveats": ["By our own rule, a cell is partly crystallised if its cations' strongest Bragg peak is over half a perfect crystal's. Glassy ones have 0.15 to 0.4 of it, and some lie between.", "The hybrid's gaps of these glasses can miss those of real films by about 2 eV either way. Silica's is 9.9 eV against a measured 8.9 (Afanas'ev and Stesmans, 2000), and MgO's barriers on GaN are 2.3 eV for holes and 0.1 for electrons, against a measured 1.2 and 2.8 (Supardan and colleagues, 2019)."], "against_photoemission": "This very pair wasn't compared. In the check's Al₂O₃ on GaN, the insulator's conduction edge over the channel's valence edge is 0.13 eV above the median of 3 series of measurements (whose values span 0.8 eV), and the barrier for holes is within 0.1 eV of the median of 2 series of measurements (whose values span 0.8 eV). Nitrogen moves the valence edge, and this design may miss by another amount.", "quench_ps": 13.8, "partly_crystallised": false, "strongest_bragg_peak_of_the_cations": 0.136, "barriers_ev": {"electrons": 1.874, "holes": 1.501}, "r2scan_gap_at_one_k_point_ev": 2.163, "largest_force_left_ev_angstrom": 0.057, "structure_from_learned_potential": {"lattice_angstrom": [[9.567, 5.524, 0.0], [-9.567, 5.524, 0.0], [0.0, 0.0, 45.506]], "sites_fractional": [["Ga", 0.9952, 0.4936, 0.6153], ["Ga", 0.1641, 0.8277, 0.6189], ["Ga", 0.9966, 0.9974, 0.613], ["Ga", 0.1658, 0.331, 0.6171], ["Ga", 0.3305, 0.6554, 0.6171], ["Ga", 0.3375, 0.1619, 0.6175], ["Ga", 0.4981, 0.4941, 0.6162], ["Ga", 0.662, 0.829, 0.6157], ["Ga", 0.4952, 0.9943, 0.6148], ["Ga", 0.6651, 0.334, 0.6193], ["Ga", 0.8358, 0.6676, 0.6178], ["Ga", 0.8297, 0.16, 0.6156], ["N", 0.1662, 0.661, 0.6036], ["N", 0.328, 0.9934, 0.6021], ["N", 0.1696, 0.1661, 0.6038], ["N", 0.3311, 0.4935, 0.6019], ["N", 0.4949, 0.8252, 0.602], ["N", 0.4983, 0.329, 0.602], ["N", 0.6661, 0.6636, 0.6039], ["N", 0.8268, 0.9946, 0.6009], ["N", 0.6644, 0.1649, 0.6037], ["N", 0.8312, 0.4989, 0.6026], ["N", 0.0012, 0.8315, 0.6016], ["N", 0.9976, 0.3275, 0.6025], ["Ga", 0.1672, 0.6668, 0.5601], ["Ga", 0.3317, 0.999, 0.5596], ["Ga", 0.1684, 0.1675, 0.5599], ["Ga", 0.3332, 0.4995, 0.5594], ["Ga", 0.4991, 0.8319, 0.5593], ["Ga", 0.5, 0.3325, 0.5597], ["Ga", 0.6672, 0.6662, 0.56], ["Ga", 0.8321, 0.9993, 0.5586], ["Ga", 0.6664, 0.1674, 0.5601], ["Ga", 0.8323, 0.4998, 0.5599], ["Ga", 0.0005, 0.8322, 0.5594], ["Ga", 0.0001, 0.3328, 0.5594], ["N", 0.0, 0.5, 0.5454], ["N", 0.1667, 0.8333, 0.5454], ["N", 0.0, 0.0, 0.5454], ["N", 0.1667, 0.3333, 0.5454], ["N", 0.3333, 0.6667, 0.5454], ["N", 0.3333, 0.1667, 0.5454], ["N", 0.5, 0.5, 0.5454], ["N", 0.6667, 0.8333, 0.5454], ["N", 0.5, 0.0, 0.5454], ["N", 0.6667, 0.3333, 0.5454], ["N", 0.8333, 0.6667, 0.5454], ["N", 0.8333, 0.1667, 0.5454], ["Ga", 0.0, 0.5, 0.5024], ["Ga", 0.1667, 0.8333, 0.5024], ["Ga", 0.0, 0.0, 0.5024], ["Ga", 0.1667, 0.3333, 0.5024], ["Ga", 0.3333, 0.6667, 0.5024], ["Ga", 0.3333, 0.1667, 0.5024], ["Ga", 0.5, 0.5, 0.5024], ["Ga", 0.6667, 0.8333, 0.5024], ["Ga", 0.5, 0.0, 0.5024], ["Ga", 0.6667, 0.3333, 0.5024], ["Ga", 0.8333, 0.6667, 0.5024], ["Ga", 0.8333, 0.1667, 0.5024], ["N", 0.1667, 0.6667, 0.4884], ["N", 0.3333, 1.0, 0.4884], ["N", 0.1667, 0.1667, 0.4884], ["N", 0.3333, 0.5, 0.4884], ["N", 0.5, 0.8333, 0.4884], ["N", 0.5, 0.3333, 0.4884], ["N", 0.6667, 0.6667, 0.4884], ["N", 0.8333, 1.0, 0.4884], ["N", 0.6667, 0.1667, 0.4884], ["N", 0.8333, 0.5, 0.4884], ["N", 0.0, 0.8333, 0.4884], ["N", 1.0, 0.3333, 0.4884], ["Ga", 0.1667, 0.6667, 0.4453], ["Ga", 0.3333, 1.0, 0.4453], ["Ga", 0.1667, 0.1667, 0.4453], ["Ga", 0.3333, 0.5, 0.4453], ["Ga", 0.5, 0.8333, 0.4453], ["Ga", 0.5, 0.3333, 0.4453], ["Ga", 0.6667, 0.6667, 0.4453], ["Ga", 0.8333, 1.0, 0.4453], ["Ga", 0.6667, 0.1667, 0.4453], ["Ga", 0.8333, 0.5, 0.4453], ["Ga", 0.0, 0.8333, 0.4453], ["Ga", 1.0, 0.3333, 0.4453], ["N", 0.0, 0.5, 0.4313], ["N", 0.1667, 0.8333, 0.4313], ["N", 0.0, 0.0, 0.4313], ["N", 0.1667, 0.3333, 0.4313], ["N", 0.3333, 0.6667, 0.4313], ["N", 0.3333, 0.1667, 0.4313], ["N", 0.5, 0.5, 0.4313], ["N", 0.6667, 0.8333, 0.4313], ["N", 0.5, 0.0, 0.4313], ["N", 0.6667, 0.3333, 0.4313], ["N", 0.8333, 0.6667, 0.4313], ["N", 0.8333, 0.1667, 0.4313], ["Ga", 0.0, 0.5, 0.3883], ["Ga", 0.1667, 0.8333, 0.3883], ["Ga", 0.0, 0.0, 0.3883], ["Ga", 0.1667, 0.3333, 0.3883], ["Ga", 0.3333, 0.6667, 0.3883], ["Ga", 0.3333, 0.1667, 0.3883], ["Ga", 0.5, 0.5, 0.3883], ["Ga", 0.6667, 0.8333, 0.3883], ["Ga", 0.5, 0.0, 0.3883], ["Ga", 0.6667, 0.3333, 0.3883], ["Ga", 0.8333, 0.6667, 0.3883], ["Ga", 0.8333, 0.1667, 0.3883], ["N", 0.1667, 0.6667, 0.3742], ["N", 0.3333, 1.0, 0.3742], ["N", 0.1667, 0.1667, 0.3742], ["N", 0.3333, 0.5, 0.3742], ["N", 0.5, 0.8333, 0.3742], ["N", 0.5, 0.3333, 0.3742], ["N", 0.6667, 0.6667, 0.3742], ["N", 0.8333, 1.0, 0.3742], ["N", 0.6667, 0.1667, 0.3742], ["N", 0.8333, 0.5, 0.3742], ["N", 0.0, 0.8333, 0.3742], ["N", 1.0, 0.3333, 0.3742], ["H", 0.3333, 1.0, 0.3518], ["H", 0.1667, 0.1667, 0.3518], ["H", 0.3333, 0.5, 0.3518], ["H", 0.5, 0.8333, 0.3518], ["H", 0.6667, 0.6667, 0.3518], ["H", 0.6667, 0.1667, 0.3518], ["H", 0.8333, 0.5, 0.3518], ["H", 0.0, 0.8333, 0.3518], ["H", 1.0, 0.3333, 0.3518], ["Ga", 0.0044, 0.5006, 0.0032], ["Ga", 0.1656, 0.841, 0.9999], ["Ga", 0.0033, 0.01, 0.0022], ["Ga", 0.168, 0.339, 0.0008], ["Ga", 0.3339, 0.6689, 0.9969], ["Ga", 0.3437, 0.1783, 0.9994], ["Ga", 0.5042, 0.5061, 0.9988], ["Ga", 0.6667, 0.8343, 0.9979], ["Ga", 0.5041, 0.0099, 0.9987], ["Ga", 0.6766, 0.3451, 0.0026], ["Ga", 0.8371, 0.6727, 0.0017], ["Ga", 0.8335, 0.1687, 0.0018], ["N", 0.1707, 0.6747, 0.0126], ["N", 0.3349, 0.0054, 0.0134], ["N", 0.1749, 0.1746, 0.0137], ["N", 0.3347, 0.5051, 0.0135], ["N", 0.4972, 0.8372, 0.0127], ["N", 0.5068, 0.3419, 0.0144], ["N", 0.6703, 0.6714, 0.0141], ["N", 0.8331, 0.0017, 0.015], ["N", 0.6698, 0.1735, 0.0147], ["N", 0.8414, 0.5093, 0.0158], ["N", 0.0022, 0.8416, 0.0146], ["N", 0.0, 0.3331, 0.016], ["Ga", 0.1689, 0.6687, 0.0565], ["Ga", 0.3342, 0.0009, 0.0565], ["Ga", 0.1685, 0.1681, 0.057], ["Ga", 0.334, 0.5013, 0.0565], ["Ga", 0.4994, 0.8335, 0.0558], ["Ga", 0.5004, 0.3347, 0.0571], ["Ga", 0.6667, 0.6675, 0.0568], ["Ga", 0.8323, 0.9992, 0.0573], ["Ga", 0.6667, 0.1668, 0.0574], ["Ga", 0.8342, 0.5012, 0.0581], ["Ga", 0.0005, 0.8342, 0.0575], ["Ga", 0.9998, 0.3325, 0.0581], ["N", 0.0, 0.5, 0.0711], ["N", 0.1667, 0.8333, 0.0711], ["N", 0.0, 0.0, 0.0711], ["N", 0.1667, 0.3333, 0.0711], ["N", 0.3333, 0.6667, 0.0711], ["N", 0.3333, 0.1667, 0.0711], ["N", 0.5, 0.5, 0.0711], ["N", 0.6667, 0.8333, 0.0711], ["N", 0.5, 0.0, 0.0711], ["N", 0.6667, 0.3333, 0.0711], ["N", 0.8333, 0.6667, 0.0711], ["N", 0.8333, 0.1667, 0.0711], ["Ga", 0.0, 0.5, 0.1141], ["Ga", 0.1667, 0.8333, 0.1141], ["Ga", 0.0, 0.0, 0.1141], ["Ga", 0.1667, 0.3333, 0.1141], ["Ga", 0.3333, 0.6667, 0.1141], ["Ga", 0.3333, 0.1667, 0.1141], ["Ga", 0.5, 0.5, 0.1141], ["Ga", 0.6667, 0.8333, 0.1141], ["Ga", 0.5, 0.0, 0.1141], ["Ga", 0.6667, 0.3333, 0.1141], ["Ga", 0.8333, 0.6667, 0.1141], ["Ga", 0.8333, 0.1667, 0.1141], ["N", 0.1667, 0.6667, 0.1282], ["N", 0.3333, 1.0, 0.1282], ["N", 0.1667, 0.1667, 0.1282], ["N", 0.3333, 0.5, 0.1282], ["N", 0.5, 0.8333, 0.1282], ["N", 0.5, 0.3333, 0.1282], ["N", 0.6667, 0.6667, 0.1282], ["N", 0.8333, 1.0, 0.1282], ["N", 0.6667, 0.1667, 0.1282], ["N", 0.8333, 0.5, 0.1282], ["N", 0.0, 0.8333, 0.1282], ["N", 1.0, 0.3333, 0.1282], ["Ga", 0.1667, 0.6667, 0.1712], ["Ga", 0.3333, 1.0, 0.1712], ["Ga", 0.1667, 0.1667, 0.1712], ["Ga", 0.3333, 0.5, 0.1712], ["Ga", 0.5, 0.8333, 0.1712], ["Ga", 0.5, 0.3333, 0.1712], ["Ga", 0.6667, 0.6667, 0.1712], ["Ga", 0.8333, 1.0, 0.1712], ["Ga", 0.6667, 0.1667, 0.1712], ["Ga", 0.8333, 0.5, 0.1712], ["Ga", 0.0, 0.8333, 0.1712], ["Ga", 1.0, 0.3333, 0.1712], ["N", 0.0, 0.5, 0.1853], ["N", 0.1667, 0.8333, 0.1853], ["N", 0.0, 0.0, 0.1853], ["N", 0.1667, 0.3333, 0.1853], ["N", 0.3333, 0.6667, 0.1853], ["N", 0.3333, 0.1667, 0.1853], ["N", 0.5, 0.5, 0.1853], ["N", 0.6667, 0.8333, 0.1853], ["N", 0.5, 0.0, 0.1853], ["N", 0.6667, 0.3333, 0.1853], ["N", 0.8333, 0.6667, 0.1853], ["N", 0.8333, 0.1667, 0.1853], ["Ga", 0.0, 0.5, 0.2283], ["Ga", 0.1667, 0.8333, 0.2283], ["Ga", 0.0, 0.0, 0.2283], ["Ga", 0.1667, 0.3333, 0.2283], ["Ga", 0.3333, 0.6667, 0.2283], ["Ga", 0.3333, 0.1667, 0.2283], ["Ga", 0.5, 0.5, 0.2283], ["Ga", 0.6667, 0.8333, 0.2283], ["Ga", 0.5, 0.0, 0.2283], ["Ga", 0.6667, 0.3333, 0.2283], ["Ga", 0.8333, 0.6667, 0.2283], ["Ga", 0.8333, 0.1667, 0.2283], ["N", 0.1667, 0.6667, 0.2424], ["N", 0.3333, 1.0, 0.2424], ["N", 0.1667, 0.1667, 0.2424], ["N", 0.3333, 0.5, 0.2424], ["N", 0.5, 0.8333, 0.2424], ["N", 0.5, 0.3333, 0.2424], ["N", 0.6667, 0.6667, 0.2424], ["N", 0.8333, 1.0, 0.2424], ["N", 0.6667, 0.1667, 0.2424], ["N", 0.8333, 0.5, 0.2424], ["N", 0.0, 0.8333, 0.2424], ["N", 1.0, 0.3333, 0.2424], ["H", 0.3333, 1.0, 0.2648], ["H", 0.1667, 0.1667, 0.2648], ["H", 0.3333, 0.5, 0.2648], ["H", 0.5, 0.8333, 0.2648], ["H", 0.6667, 0.6667, 0.2648], ["H", 0.6667, 0.1667, 0.2648], ["H", 0.8333, 0.5, 0.2648], ["H", 0.0, 0.8333, 0.2648], ["H", 1.0, 0.3333, 0.2648], ["O", 0.7544, 0.5731, 0.808], ["O", 0.7768, 0.8721, 0.7939], ["O", 0.342, 0.0274, 0.909], ["O", 0.2356, 0.9222, 0.754], ["O", 0.0046, 0.1993, 0.7967], ["N", 0.1457, 0.8175, 0.6608], ["Al", 0.9196, 0.2891, 0.782], ["O", 0.3312, 0.4965, 0.7195], ["O", 0.6216, 0.3025, 0.9078], ["O", 0.1284, 0.022, 0.8712], ["O", 0.2993, 0.4566, 0.9146], ["Al", 0.1773, 0.2513, 0.8165], ["O", 0.876, 0.6962, 0.6577], ["O", 0.5214, 0.4946, 0.7639], ["O", 0.8912, 0.051, 0.8667], ["O", 0.9276, 0.8078, 0.8471], ["O", 0.7924, 0.6953, 0.7486], ["O", 0.4891, 0.1329, 0.788], ["Zr", 0.0149, 0.8236, 0.7374], ["Al", 0.0395, 0.6208, 0.879], ["O", 0.3583, 0.0514, 0.8463], ["Al", 0.753, 0.5496, 0.7257], ["O", 0.6605, 0.8285, 0.8529], ["O", 0.3642, 0.639, 0.6583], ["N", 0.2885, 0.6847, 0.7616], ["O", 0.9785, 0.9871, 0.755], ["O", 0.3868, 0.1843, 0.9591], ["O", 0.4808, 0.8531, 0.8016], ["O", 0.9946, 0.4837, 0.9629], ["Al", 0.3333, 0.0081, 0.9455], ["Al", 0.5058, 0.3397, 0.6751], ["O", 0.5872, 0.4473, 0.7098], ["Al", 0.9348, 0.4633, 0.729], ["O", 0.4565, 0.8567, 0.866], ["Al", 0.3089, 0.8323, 0.8434], ["Al", 0.1989, 0.1613, 0.7138], ["O", 0.2765, 0.45, 0.8006], ["Al", 0.5926, 0.0422, 0.7867], ["O", 0.5794, 0.7666, 0.7462], ["O", 0.3908, 0.5526, 0.8603], ["Al", 0.7126, 0.8289, 0.9223], ["Al", 0.1999, 0.781, 0.7779], ["O", 0.1556, 0.7885, 0.8654], ["O", 0.4893, 0.1264, 0.7155], ["Al", 0.2182, 0.5084, 0.8488], ["O", 0.1345, 0.5286, 0.8812], ["Al", 0.6554, 0.6979, 0.7683], ["N", 0.5189, 0.0485, 0.9565], ["Al", 0.986, 0.8579, 0.9443], ["O", 0.4699, 0.466, 0.6562], ["Al", 0.9441, 0.9265, 0.8764], ["O", 0.3936, 0.2857, 0.8799], ["Al", 0.453, 0.8097, 0.7396], ["O", 0.6862, 0.0474, 0.8206], ["Zr", 0.9831, 0.3175, 0.6818], ["O", 0.9642, 0.9871, 0.6526], ["Al", 0.984, 0.1635, 0.9459], ["O", 0.3039, 0.6218, 0.9552], ["O", 0.6541, 0.5438, 0.8681], ["O", 0.8839, 0.6825, 0.9612], ["O", 0.8489, 0.1467, 0.6566], ["O", 0.6171, 0.2916, 0.8441], ["Al", 0.8576, 0.5357, 0.7854], ["O", 0.9777, 0.5693, 0.9151], ["Al", 0.4304, 0.4031, 0.7309], ["O", 0.826, 0.2956, 0.711], ["Al", 0.6337, 0.8485, 0.815], ["Al", 0.4789, 0.8113, 0.6704], ["O", 0.6928, 0.984, 0.909], ["O", 0.462, 0.948, 0.6541], ["O", 0.0163, 0.6889, 0.773], ["Al", 0.1196, 0.9156, 0.8376], ["Zr", 0.124, 0.4718, 0.9295], ["O", 0.2594, 0.6552, 0.8275], ["Al", 0.4377, 0.592, 0.9377], ["O", 0.7902, 0.4478, 0.7519], ["O", 0.7075, 0.3794, 0.9617], ["O", 0.1653, 0.36, 0.6584], ["O", 0.8764, 0.8886, 0.7003], ["Al", 0.8112, 0.9762, 0.6731], ["O", 0.093, 0.4964, 0.7074], ["Al", 0.3948, 0.093, 0.7508], ["Al", 0.3147, 0.3896, 0.8803], ["Al", 0.8041, 0.3624, 0.8413], ["O", 0.2125, 0.855, 0.8129], ["O", 0.1188, 0.3198, 0.9615], ["O", 0.3364, 0.3067, 0.695], ["Al", 0.7965, 0.6272, 0.8446], ["O", 0.8915, 0.5356, 0.8555], ["Zr", 0.6908, 0.0296, 0.8651], ["Al", 0.4458, 0.4648, 0.7988], ["O", 0.3776, 0.1532, 0.6578], ["Al", 0.6527, 0.0029, 0.9462], ["O", 0.0471, 0.1868, 0.7118], ["O", 0.0032, 0.0195, 0.9605], ["Al", 0.5839, 0.3705, 0.8775], ["N", 0.1484, 0.979, 0.7043], ["O", 0.5477, 0.696, 0.9079], ["O", 0.5045, 0.5138, 0.9596], ["Al", 0.9885, 0.2332, 0.8734], ["O", 0.8414, 0.2522, 0.863], ["N", 0.8839, 0.8539, 0.9124], ["Al", 0.3049, 0.0953, 0.8799], ["O", 0.4089, 0.8305, 0.7034], ["O", 0.3254, 0.2165, 0.7454], ["O", 0.3771, 0.2967, 0.8156], ["Al", 0.0077, 0.8796, 0.6738], ["Al", 0.3305, 0.4671, 0.677], ["O", 0.6499, 0.85, 0.6577], ["O", 0.1609, 0.886, 0.9586], ["Al", 0.562, 0.2406, 0.9426], ["Al", 0.6808, 0.1301, 0.7273], ["O", 0.0317, 0.4219, 0.7577], ["Al", 0.871, 0.5237, 0.9465], ["O", 0.5312, 0.6556, 0.8036], ["N", 0.6435, 0.8389, 0.9581], ["O", 0.8226, 0.1402, 0.9604], ["Al", 0.5039, 0.7225, 0.8724], ["O", 0.5293, 0.988, 0.7502], ["O", 0.7573, 0.0316, 0.7098], ["O", 0.1017, 0.0501, 0.8139], ["O", 0.8739, 0.3935, 0.8053], ["O", 0.7596, 0.1626, 0.7656], ["Al", 0.2009, 0.5229, 0.7384], ["Al", 0.992, 0.6373, 0.6723], ["Al", 0.4585, 0.1928, 0.8218], ["Zr", 0.3341, 0.9823, 0.6837], ["N", 0.1564, 0.3172, 0.854], ["O", 0.6546, 0.356, 0.658], ["O", 0.009, 0.2577, 0.9122], ["Al", 0.902, 0.0245, 0.725], ["Al", 0.3619, 0.658, 0.7961], ["O", 0.9783, 0.4817, 0.6565], ["Al", 0.9521, 0.0146, 0.7922], ["N", 0.9401, 0.63, 0.7114]]}, "structure_after_r2scan": {"lattice_angstrom": [[9.567, 5.524, 0.0], [-9.567, 5.524, 0.0], [0.0, 0.0, 45.506]], "sites_fractional": [["Ga", 0.9941, 0.4924, 0.6153], ["Ga", 0.1619, 0.8258, 0.619], ["Ga", 0.9955, 0.996, 0.6129], ["Ga", 0.1656, 0.3307, 0.6167], ["Ga", 0.3305, 0.6553, 0.617], ["Ga", 0.3358, 0.1607, 0.6171], ["Ga", 0.4973, 0.4929, 0.6164], ["Ga", 0.661, 0.8288, 0.6156], ["Ga", 0.4936, 0.9931, 0.6147], ["Ga", 0.6629, 0.332, 0.6196], ["Ga", 0.8343, 0.666, 0.6175], ["Ga", 0.8291, 0.1593, 0.6158], ["N", 0.1655, 0.6596, 0.6036], ["N", 0.3265, 0.9921, 0.602], ["N", 0.1679, 0.1651, 0.6036], ["N", 0.3311, 0.4933, 0.6019], ["N", 0.4942, 0.8245, 0.6018], ["N", 0.4976, 0.3283, 0.602], ["N", 0.6648, 0.6631, 0.6038], ["N", 0.8261, 0.9943, 0.6009], ["N", 0.6636, 0.1637, 0.6038], ["N", 0.8294, 0.4968, 0.6027], ["N", 0.9995, 0.8301, 0.6014], ["N", 0.9971, 0.3267, 0.6025], ["Ga", 0.1671, 0.6667, 0.5602], ["Ga", 0.3314, 0.9987, 0.5596], ["Ga", 0.1682, 0.1675, 0.5599], ["Ga", 0.3333, 0.4995, 0.5594], ["Ga", 0.499, 0.8319, 0.5592], ["Ga", 0.5001, 0.3325, 0.5598], ["Ga", 0.6669, 0.6661, 0.5601], ["Ga", 0.8319, 0.9993, 0.5586], ["Ga", 0.6663, 0.1673, 0.5602], ["Ga", 0.832, 0.4995, 0.56], ["Ga", 0.0004, 0.8321, 0.5594], ["Ga", 0.9999, 0.3327, 0.5595], ["N", 0.0, 0.5, 0.5454], ["N", 0.1667, 0.8333, 0.5454], ["N", 0.0, 0.0, 0.5454], ["N", 0.1667, 0.3333, 0.5454], ["N", 0.3333, 0.6667, 0.5454], ["N", 0.3333, 0.1667, 0.5454], ["N", 0.5, 0.5, 0.5454], ["N", 0.6667, 0.8333, 0.5454], ["N", 0.5, 0.0, 0.5454], ["N", 0.6667, 0.3333, 0.5454], ["N", 0.8333, 0.6667, 0.5454], ["N", 0.8333, 0.1667, 0.5454], ["Ga", 0.0, 0.5, 0.5024], ["Ga", 0.1667, 0.8333, 0.5024], ["Ga", 0.0, 0.0, 0.5024], ["Ga", 0.1667, 0.3333, 0.5024], ["Ga", 0.3333, 0.6667, 0.5024], ["Ga", 0.3333, 0.1667, 0.5024], ["Ga", 0.5, 0.5, 0.5024], ["Ga", 0.6667, 0.8333, 0.5024], ["Ga", 0.5, 0.0, 0.5024], ["Ga", 0.6667, 0.3333, 0.5024], ["Ga", 0.8333, 0.6667, 0.5024], ["Ga", 0.8333, 0.1667, 0.5024], ["N", 0.1667, 0.6667, 0.4884], ["N", 0.3333, 1.0, 0.4884], ["N", 0.1667, 0.1667, 0.4884], ["N", 0.3333, 0.5, 0.4884], ["N", 0.5, 0.8333, 0.4884], ["N", 0.5, 0.3333, 0.4884], ["N", 0.6667, 0.6667, 0.4884], ["N", 0.8333, 1.0, 0.4884], ["N", 0.6667, 0.1667, 0.4884], ["N", 0.8333, 0.5, 0.4884], ["N", 0.0, 0.8333, 0.4884], ["N", 1.0, 0.3333, 0.4884], ["Ga", 0.1667, 0.6667, 0.4453], ["Ga", 0.3333, 1.0, 0.4453], ["Ga", 0.1667, 0.1667, 0.4453], ["Ga", 0.3333, 0.5, 0.4453], ["Ga", 0.5, 0.8333, 0.4453], ["Ga", 0.5, 0.3333, 0.4453], ["Ga", 0.6667, 0.6667, 0.4453], ["Ga", 0.8333, 1.0, 0.4453], ["Ga", 0.6667, 0.1667, 0.4453], ["Ga", 0.8333, 0.5, 0.4453], ["Ga", 0.0, 0.8333, 0.4453], ["Ga", 1.0, 0.3333, 0.4453], ["N", 0.0, 0.5, 0.4313], ["N", 0.1667, 0.8333, 0.4313], ["N", 0.0, 0.0, 0.4313], ["N", 0.1667, 0.3333, 0.4313], ["N", 0.3333, 0.6667, 0.4313], ["N", 0.3333, 0.1667, 0.4313], ["N", 0.5, 0.5, 0.4313], ["N", 0.6667, 0.8333, 0.4313], ["N", 0.5, 0.0, 0.4313], ["N", 0.6667, 0.3333, 0.4313], ["N", 0.8333, 0.6667, 0.4313], ["N", 0.8333, 0.1667, 0.4313], ["Ga", 0.0, 0.5, 0.3883], ["Ga", 0.1667, 0.8333, 0.3883], ["Ga", 0.0, 0.0, 0.3883], ["Ga", 0.1667, 0.3333, 0.3883], ["Ga", 0.3333, 0.6667, 0.3883], ["Ga", 0.3333, 0.1667, 0.3883], ["Ga", 0.5, 0.5, 0.3883], ["Ga", 0.6667, 0.8333, 0.3883], ["Ga", 0.5, 0.0, 0.3883], ["Ga", 0.6667, 0.3333, 0.3883], ["Ga", 0.8333, 0.6667, 0.3883], ["Ga", 0.8333, 0.1667, 0.3883], ["N", 0.1667, 0.6667, 0.3742], ["N", 0.3333, 1.0, 0.3742], ["N", 0.1667, 0.1667, 0.3742], ["N", 0.3333, 0.5, 0.3742], ["N", 0.5, 0.8333, 0.3742], ["N", 0.5, 0.3333, 0.3742], ["N", 0.6667, 0.6667, 0.3742], ["N", 0.8333, 1.0, 0.3742], ["N", 0.6667, 0.1667, 0.3742], ["N", 0.8333, 0.5, 0.3742], ["N", 0.0, 0.8333, 0.3742], ["N", 1.0, 0.3333, 0.3742], ["H", 0.3333, 1.0, 0.3518], ["H", 0.1667, 0.1667, 0.3518], ["H", 0.3333, 0.5, 0.3518], ["H", 0.5, 0.8333, 0.3518], ["H", 0.6667, 0.6667, 0.3518], ["H", 0.6667, 0.1667, 0.3518], ["H", 0.8333, 0.5, 0.3518], ["H", 0.0, 0.8333, 0.3518], ["H", 1.0, 0.3333, 0.3518], ["Ga", 0.0054, 0.5005, 0.003], ["Ga", 0.1659, 0.8405, 0.9998], ["Ga", 0.0035, 0.0094, 0.0021], ["Ga", 0.1683, 0.3384, 0.0005], ["Ga", 0.3345, 0.6683, 0.9967], ["Ga", 0.3443, 0.1783, 0.9991], ["Ga", 0.5045, 0.5062, 0.9984], ["Ga", 0.6672, 0.8345, 0.9978], ["Ga", 0.5043, 0.0093, 0.9986], ["Ga", 0.6772, 0.345, 0.0022], ["Ga", 0.8375, 0.6718, 0.0013], ["Ga", 0.8342, 0.1689, 0.0016], ["N", 0.1716, 0.6747, 0.0126], ["N", 0.3353, 0.0055, 0.0133], ["N", 0.1755, 0.1742, 0.0136], ["N", 0.335, 0.5048, 0.0134], ["N", 0.4977, 0.8368, 0.0127], ["N", 0.5076, 0.3419, 0.0142], ["N", 0.6711, 0.671, 0.0138], ["N", 0.8341, 0.0022, 0.015], ["N", 0.6704, 0.1735, 0.0146], ["N", 0.8421, 0.509, 0.0156], ["N", 0.0023, 0.8408, 0.0145], ["N", 0.0008, 0.333, 0.0159], ["Ga", 0.1691, 0.6687, 0.0565], ["Ga", 0.3342, 0.0009, 0.0565], ["Ga", 0.1686, 0.1682, 0.0569], ["Ga", 0.3339, 0.5012, 0.0564], ["Ga", 0.4992, 0.8334, 0.0558], ["Ga", 0.5006, 0.3348, 0.0569], ["Ga", 0.6668, 0.6675, 0.0566], ["Ga", 0.8324, 0.9993, 0.0572], ["Ga", 0.6668, 0.1669, 0.0573], ["Ga", 0.8342, 0.5012, 0.058], ["Ga", 0.0002, 0.8341, 0.0574], ["Ga", 0.9999, 0.3325, 0.058], ["N", 0.0, 0.5, 0.0711], ["N", 0.1667, 0.8333, 0.0711], ["N", 0.0, 0.0, 0.0711], ["N", 0.1667, 0.3333, 0.0711], ["N", 0.3333, 0.6667, 0.0711], ["N", 0.3333, 0.1667, 0.0711], ["N", 0.5, 0.5, 0.0711], ["N", 0.6667, 0.8333, 0.0711], ["N", 0.5, 0.0, 0.0711], ["N", 0.6667, 0.3333, 0.0711], ["N", 0.8333, 0.6667, 0.0711], ["N", 0.8333, 0.1667, 0.0711], ["Ga", 0.0, 0.5, 0.1141], ["Ga", 0.1667, 0.8333, 0.1141], ["Ga", 0.0, 0.0, 0.1141], ["Ga", 0.1667, 0.3333, 0.1141], ["Ga", 0.3333, 0.6667, 0.1141], ["Ga", 0.3333, 0.1667, 0.1141], ["Ga", 0.5, 0.5, 0.1141], ["Ga", 0.6667, 0.8333, 0.1141], ["Ga", 0.5, 0.0, 0.1141], ["Ga", 0.6667, 0.3333, 0.1141], ["Ga", 0.8333, 0.6667, 0.1141], ["Ga", 0.8333, 0.1667, 0.1141], ["N", 0.1667, 0.6667, 0.1282], ["N", 0.3333, 1.0, 0.1282], ["N", 0.1667, 0.1667, 0.1282], ["N", 0.3333, 0.5, 0.1282], ["N", 0.5, 0.8333, 0.1282], ["N", 0.5, 0.3333, 0.1282], ["N", 0.6667, 0.6667, 0.1282], ["N", 0.8333, 1.0, 0.1282], ["N", 0.6667, 0.1667, 0.1282], ["N", 0.8333, 0.5, 0.1282], ["N", 0.0, 0.8333, 0.1282], ["N", 1.0, 0.3333, 0.1282], ["Ga", 0.1667, 0.6667, 0.1712], ["Ga", 0.3333, 1.0, 0.1712], ["Ga", 0.1667, 0.1667, 0.1712], ["Ga", 0.3333, 0.5, 0.1712], ["Ga", 0.5, 0.8333, 0.1712], ["Ga", 0.5, 0.3333, 0.1712], ["Ga", 0.6667, 0.6667, 0.1712], ["Ga", 0.8333, 1.0, 0.1712], ["Ga", 0.6667, 0.1667, 0.1712], ["Ga", 0.8333, 0.5, 0.1712], ["Ga", 0.0, 0.8333, 0.1712], ["Ga", 1.0, 0.3333, 0.1712], ["N", 0.0, 0.5, 0.1853], ["N", 0.1667, 0.8333, 0.1853], ["N", 0.0, 0.0, 0.1853], ["N", 0.1667, 0.3333, 0.1853], ["N", 0.3333, 0.6667, 0.1853], ["N", 0.3333, 0.1667, 0.1853], ["N", 0.5, 0.5, 0.1853], ["N", 0.6667, 0.8333, 0.1853], ["N", 0.5, 0.0, 0.1853], ["N", 0.6667, 0.3333, 0.1853], ["N", 0.8333, 0.6667, 0.1853], ["N", 0.8333, 0.1667, 0.1853], ["Ga", 0.0, 0.5, 0.2283], ["Ga", 0.1667, 0.8333, 0.2283], ["Ga", 0.0, 0.0, 0.2283], ["Ga", 0.1667, 0.3333, 0.2283], ["Ga", 0.3333, 0.6667, 0.2283], ["Ga", 0.3333, 0.1667, 0.2283], ["Ga", 0.5, 0.5, 0.2283], ["Ga", 0.6667, 0.8333, 0.2283], ["Ga", 0.5, 0.0, 0.2283], ["Ga", 0.6667, 0.3333, 0.2283], ["Ga", 0.8333, 0.6667, 0.2283], ["Ga", 0.8333, 0.1667, 0.2283], ["N", 0.1667, 0.6667, 0.2424], ["N", 0.3333, 1.0, 0.2424], ["N", 0.1667, 0.1667, 0.2424], ["N", 0.3333, 0.5, 0.2424], ["N", 0.5, 0.8333, 0.2424], ["N", 0.5, 0.3333, 0.2424], ["N", 0.6667, 0.6667, 0.2424], ["N", 0.8333, 1.0, 0.2424], ["N", 0.6667, 0.1667, 0.2424], ["N", 0.8333, 0.5, 0.2424], ["N", 0.0, 0.8333, 0.2424], ["N", 1.0, 0.3333, 0.2424], ["H", 0.3333, 1.0, 0.2648], ["H", 0.1667, 0.1667, 0.2648], ["H", 0.3333, 0.5, 0.2648], ["H", 0.5, 0.8333, 0.2648], ["H", 0.6667, 0.6667, 0.2648], ["H", 0.6667, 0.1667, 0.2648], ["H", 0.8333, 0.5, 0.2648], ["H", 0.0, 0.8333, 0.2648], ["H", 1.0, 0.3333, 0.2648], ["O", 0.7529, 0.5667, 0.8087], ["O", 0.7774, 0.8749, 0.7931], ["O", 0.3355, 0.0223, 0.909], ["O", 0.2264, 0.9213, 0.7558], ["O", 0.014, 0.1986, 0.7971], ["N", 0.1375, 0.8117, 0.6606], ["Al", 0.9334, 0.2934, 0.7835], ["O", 0.3301, 0.4978, 0.719], ["O", 0.6182, 0.295, 0.9073], ["O", 0.1265, 0.0177, 0.8707], ["O", 0.3003, 0.4573, 0.9143], ["Al", 0.1735, 0.2327, 0.8187], ["O", 0.8693, 0.6884, 0.6574], ["O", 0.5107, 0.4924, 0.7644], ["O", 0.8919, 0.051, 0.8663], ["O", 0.9218, 0.803, 0.8475], ["O", 0.7858, 0.6887, 0.7489], ["O", 0.4844, 0.1315, 0.7871], ["Zr", 0.011, 0.8164, 0.7375], ["Al", 0.0403, 0.6124, 0.8782], ["O", 0.3618, 0.0501, 0.8468], ["Al", 0.7482, 0.5426, 0.7265], ["O", 0.6597, 0.829, 0.8524], ["O", 0.3649, 0.6385, 0.6582], ["N", 0.2896, 0.692, 0.7609], ["O", 0.9795, 0.9827, 0.7549], ["O", 0.3874, 0.1835, 0.9589], ["O", 0.492, 0.8606, 0.7976], ["O", 0.9969, 0.4826, 0.9629], ["Al", 0.3327, 0.0065, 0.9454], ["Al", 0.4991, 0.3324, 0.6757], ["O", 0.5816, 0.4397, 0.7109], ["Al", 0.9354, 0.4618, 0.7297], ["O", 0.4582, 0.8585, 0.8659], ["Al", 0.3071, 0.8346, 0.845], ["Al", 0.1985, 0.1566, 0.7133], ["O", 0.2768, 0.4642, 0.8038], ["Al", 0.5966, 0.0475, 0.7859], ["O", 0.576, 0.7656, 0.7448], ["O", 0.3938, 0.5509, 0.8597], ["Al", 0.7119, 0.8279, 0.9223], ["Al", 0.1959, 0.7799, 0.7789], ["O", 0.151, 0.7839, 0.8659], ["O", 0.4362, 0.1159, 0.7153], ["Al", 0.2252, 0.5039, 0.8443], ["O", 0.1336, 0.5196, 0.8782], ["Al", 0.6488, 0.6959, 0.7675], ["N", 0.5182, 0.0468, 0.9562], ["Al", 0.9858, 0.8565, 0.944], ["O", 0.4691, 0.463, 0.6563], ["Al", 0.9419, 0.9251, 0.8764], ["O", 0.3913, 0.2829, 0.8795], ["Al", 0.4578, 0.8204, 0.7396], ["O", 0.6834, 0.0512, 0.8211], ["Zr", 0.9871, 0.317, 0.6815], ["O", 0.9603, 0.981, 0.6523], ["Al", 0.9835, 0.1612, 0.9458], ["O", 0.3043, 0.6211, 0.955], ["O", 0.6515, 0.5397, 0.8687], ["O", 0.8853, 0.6801, 0.9606], ["O", 0.8508, 0.1463, 0.6567], ["O", 0.616, 0.2908, 0.8435], ["Al", 0.8562, 0.5309, 0.7861], ["O", 0.9806, 0.561, 0.9145], ["Al", 0.4233, 0.4004, 0.7313], ["O", 0.8304, 0.292, 0.7122], ["Al", 0.6374, 0.8534, 0.8145], ["Al", 0.4768, 0.8114, 0.6705], ["O", 0.6936, 0.9837, 0.9092], ["O", 0.4567, 0.9445, 0.6536], ["O", 0.0133, 0.6823, 0.7734], ["Al", 0.1111, 0.905, 0.8382], ["Zr", 0.1241, 0.4689, 0.9288], ["O", 0.2715, 0.667, 0.8277], ["Al", 0.4378, 0.5918, 0.9375], ["O", 0.7889, 0.4425, 0.7526], ["O", 0.7094, 0.3778, 0.9612], ["O", 0.1664, 0.3607, 0.6581], ["O", 0.8702, 0.8781, 0.6997], ["Al", 0.8111, 0.9732, 0.6729], ["O", 0.0921, 0.4962, 0.7073], ["Al", 0.3749, 0.0957, 0.752], ["Al", 0.3148, 0.3901, 0.8801], ["Al", 0.8031, 0.3598, 0.8415], ["O", 0.2089, 0.853, 0.8138], ["O", 0.1192, 0.3173, 0.9612], ["O", 0.3338, 0.3051, 0.6952], ["Al", 0.793, 0.6221, 0.8452], ["O", 0.889, 0.5322, 0.8558], ["Zr", 0.6907, 0.0297, 0.8654], ["Al", 0.4394, 0.4665, 0.7998], ["O", 0.3685, 0.1504, 0.6572], ["Al", 0.6533, 0.0025, 0.9462], ["O", 0.0479, 0.1823, 0.7104], ["O", 0.0033, 0.0179, 0.9604], ["Al", 0.5811, 0.3663, 0.8775], ["N", 0.1374, 0.9701, 0.7044], ["O", 0.5464, 0.6974, 0.9076], ["O", 0.5047, 0.5131, 0.9592], ["Al", 0.9902, 0.2344, 0.8733], ["O", 0.8415, 0.2513, 0.8632], ["N", 0.8831, 0.8533, 0.9125], ["Al", 0.3029, 0.0927, 0.8797], ["O", 0.4078, 0.8324, 0.7033], ["O", 0.3086, 0.2188, 0.7471], ["O", 0.3708, 0.2926, 0.8149], ["Al", 0.0007, 0.8715, 0.6737], ["Al", 0.3317, 0.4672, 0.677], ["O", 0.648, 0.8519, 0.6574], ["O", 0.1606, 0.8838, 0.9585], ["Al", 0.5627, 0.2387, 0.9425], ["Al", 0.7146, 0.1303, 0.7303], ["O", 0.0377, 0.4233, 0.7579], ["Al", 0.8743, 0.5217, 0.9462], ["O", 0.5336, 0.6597, 0.803], ["N", 0.6437, 0.8382, 0.9581], ["O", 0.8231, 0.1398, 0.9604], ["Al", 0.5028, 0.7217, 0.872], ["O", 0.549, 0.0054, 0.7474], ["O", 0.767, 0.0285, 0.7097], ["O", 0.0975, 0.039, 0.8141], ["O", 0.8795, 0.3929, 0.806], ["O", 0.776, 0.1622, 0.7677], ["Al", 0.2044, 0.5295, 0.7379], ["Al", 0.9856, 0.6312, 0.6723], ["Al", 0.4568, 0.1906, 0.8217], ["Zr", 0.3273, 0.9792, 0.6834], ["N", 0.1585, 0.3115, 0.854], ["O", 0.6467, 0.3447, 0.6585], ["O", 0.0094, 0.2557, 0.9121], ["Al", 0.9102, 0.0181, 0.7239], ["Al", 0.3676, 0.6688, 0.7955], ["O", 0.9747, 0.4765, 0.6564], ["Al", 0.9526, 0.0118, 0.7917], ["N", 0.9342, 0.6229, 0.7115]]}, "definitions": "The barrier for holes is the channel's valence edge less the insulator's, and that for electrons is the insulator's conduction edge less the channel's. By our own rule, the glass's valence edge passes over one filled level for every 20 anions, which in oxides usually puts it 0.2 to 0.7 eV under the highest, and with nitrogen can put it further. Its conduction edge passes over up to as many empty levels that are spread over fewer than ten atoms.", "run_times": ["r²SCAN and HSE06 on the channel's crystal (4 atoms): 11 s on 16 vCPUs (Intel Xeon).", "melt, quench and vibrations of the glass with PET-MAD, 6 runs (124 atoms): 1,903 to 2,320 s each on 4 vCPUs (AMD EPYC).", "r²SCAN relaxation of the glass in the DFT code, 6 runs (124 atoms): 121 to 415 s each on 16 vCPUs (AMD EPYC, Intel Xeon).", "levels of the glass in the DFT code, once with HSE06 and twice with dielectric-dependent PBE0, 6 runs (124 atoms): 159 to 319 s each on 16 vCPUs (AMD EPYC, Intel Xeon).", "melt and quench of the insulator on the channel with PET-MAD, 10 runs (303 atoms): 1,510 to 3,004 s each on 16 vCPUs (AMD EPYC).", "r²SCAN relaxation of the stack in the DFT code, 10 runs (393 atoms): 268 to 513 s each on 16 vCPUs (AMD EPYC, Intel Xeon)."]}